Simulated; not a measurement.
{"formula": "Ca2MgPd4Sn3", "space_group": "P-4m2", "property": "plasma frequency and Fermi velocity", "method": {"name": "r²SCAN", "program": "The DFT code and BoltzTraP2 26.3.1", "known_error": "In our tests on 28 metals, its plasma frequencies missed the measured ones by 13% in the median and were mostly too high, most of all in the magnets Fe and FeSn, at 1.7 and 2.6 times the measured."}, "notes": ["BoltzTraP2 interpolated the bands from 594 irreducible k-points. The sums over the Fermi surface are at 300 K, without spin–orbit coupling. The plasma frequency is Drude's, unscreened. All electrons are taken to have one mean free path λ, which isn't calculated. Correlations that make electrons heavier are left out."], "structure": {"cell": {"a": 4.445, "c": 11.089}, "sites": [["Ca", "2g", 0, 0.5, 0.2578], ["Mg", "1a", 0, 0, 0], ["Pd", "1c", 0.5, 0.5, 0.5], ["Pd", "1d", 0, 0, 0.5], ["Pd", "2g", 0, 0.5, 0.8647], ["Sn", "1b", 0.5, 0.5, 0], ["Sn", "2g", 0, 0.5, 0.6299]], "relaxed_in": "r²SCAN", "starting_structure": "a calculated one from the Alexandria database"}, "values": {"plasma_frequency_eV": 4.88, "rms_fermi_velocity_1e5_m_per_s": 6.29, "resistivity_times_mean_free_path_1e-16_ohm_m2": 13.5, "lowest_plasma_frequency_eV": 4.11, "highest_plasma_frequency_eV": 5.22, "resistivity_times_mean_free_path_along_best_axis_1e-16_ohm_m2": 11.4, "resistivity_times_mean_free_path_along_worst_axis_1e-16_ohm_m2": 20.8}, "ground_state": {"method": "r²SCAN", "program": "dft", "energy_above_hull_meV_per_atom": 62, "magnetic_order": "none"}, "notes_on_the_results": {"notes": ["The plasma frequency is 5.22 eV in the ab plane and 4.11 along c, with a root mean square of 4.88. On their own k-mesh, these sums have 0.50 states per eV and atom at the Fermi level.", "The resistivity times λ is 11.4 × 10⁻¹⁶ Ω m² in the ab plane and 20.8 along c, with a harmonic mean of 13.5."]}, "run_times": {"this_property": ["r²SCAN single point with band energies (10 atoms, 196 k-points, bands at 50 k-points): 32 s on 4 vCPUs (Intel Xeon).", "r²SCAN single point with band energies, 6 runs (10 atoms, 196 k-points): from 11 s (bands at 105 k-points) to 54 s (bands at 320 k-points) on 16 vCPUs, summing to 3.0 min.", "BoltzTraP2, band interpolation and Boltzmann transport, 4 runs (10 atoms): from 6 s (8 bands, 50 irreducible k-points) to 8 s (9 bands, 594 irreducible k-points) on 4 vCPUs (AMD EPYC), summing to 28 s.", "Together these used 51 vCPU-minutes."]}}